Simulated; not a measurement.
{"formula": "TiFe", "space_group": "Pm-3m", "property": "the elastic constants, and the bulk, shear and Young's moduli, in a hybrid", "method": {"name": "small strains in a hybrid, starting from the crystal as relaxed in B3LYP", "program": "dft", "run_in": "B3LYP", "as_run": ["The DFT code strained the relaxed crystal in B3LYP. Its stresses are corrected for a coarse k-mesh by runs of r²SCAN. r²SCAN has next to no gap there, so that correction is rough. With unscreened exchange a metal's shear constants may be further off."], "in_general": "The crystal is strained slightly along each independent direction, in the hybrid that relaxed it and its own magnetic order. Each cell's atoms are relaxed on a coarse k-mesh, and r²SCAN's change of stress on a fine one corrects for that, except in a magnetic or correlated insulator, or where a strain nearly closes r²SCAN's gap. The moduli are Hill's means at 0 K. The DFT code relaxes the crystal and each strained cell's atoms, and gives the stresses. Our own scripts combine them and fit the constants."}, "caution": "Some of these results are doubtful; see the notes after them.", "structure": {"cell": {"a": 2.957}, "sites": [["Ti", "1a", 0, 0, 0], ["Fe", "1b", 0.5, 0.5, 0.5]], "relaxed_in": "B3LYP", "starting_structure": "a measured one from the Crystallography Open Database"}, "values": {"bulk_modulus_in_GPa": 201, "shear_modulus_in_GPa": 132, "Young's_modulus_in_GPa": 325}, "notes_on_the_results": {"notes": ["The DFT code strained the relaxed crystal in B3LYP. Its stresses are corrected for a coarse k-mesh by runs of r²SCAN. r²SCAN has next to no gap there, so that correction is rough. With unscreened exchange a metal's shear constants may be further off.", "Elastic constants in GPa (atoms relaxed under strains of about 2%): C₁₁ = 429, C₁₂ = 86.7, C₄₄ = 111.", "A polycrystal, by Hill's mean: bulk modulus 201 GPa, shear modulus 132 GPa, Young's modulus 325 GPa, Poisson's ratio 0.23.", "With 2,916 k-points on the coarse mesh in place of 2,197, the bulk and shear moduli are 201 and 131 GPa, and single strains' stiffnesses move by up to 2%.", "Held at the hybrid's lattice and not its own, and with its atoms relaxed, r²SCAN gives a bulk modulus of 191 GPa and a shear modulus of 112 GPa."], "on_the_method": {"caveats": ["With 2,916 k-points on the coarse mesh in place of 2,197, the bulk and shear moduli are 201 and 131 GPa, and single strains' stiffnesses move by up to 2%."]}}, "run_times": {"this_calculation": ["r²SCAN relaxation in a fixed cell for the elastic constants (2 atoms, 28×28×28 k-mesh, 1 step): 12 s on 4 vCPUs (AMD EPYC).", "r²SCAN relaxation in a fixed cell for the elastic constants, 2 runs (2 atoms, 28×28×28 k-mesh, 1 step): 25 to 28 s each on 16 vCPUs (AMD EPYC).", "B3LYP relaxation in a fixed cell for the elastic constants, 2 runs (2 atoms, 13×13×13 k-mesh, 1 step): 2.7 to 2.8 min each on 16 vCPUs (AMD EPYC).", "r²SCAN single point for the elastic constants, 6 runs (2 atoms): from 5 s (2,916 k-points) to 48 s (28×28×28 k-mesh) on 4 vCPUs (Intel Xeon), summing to 2.0 min.", "B3LYP single point for the elastic constants, 2 runs (2 atoms, 2,916 k-points): 2.2 to 3.9 min each on 16 vCPUs (AMD EPYC).", "Together these used 3.5 vCPU-hours."]}}